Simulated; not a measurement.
{"formula": "CrN", "space_group": "Pmmn", "property": "the optical frequencies, with the atoms that move in each", "method": {"name": "lattice dynamics at Γ, starting from the crystal as relaxed in OFR2", "program": "VASP 6.6.1", "run_in": "OFR2", "as_run": ["VASP calculated the vibrations at Γ from displacements in OFR2, for the relaxed crystal, in its magnetic order."], "in_general": "The harmonic frequencies at the zone centre of the primitive cell are calculated in the ground state's own method and magnetic order, for a metal or an insulator. They leave out the longitudinal shift, anharmonicity and the rest of the zone, so they can't show that a crystal is stable. Against 15 or more crystals' measurements, r²SCAN's and HSE06's highest frequency was typically 2 or 3% off, more if soft. Our DFT code gives the force constants, or VASP the forces on displaced atoms, from which our own scripts take them. The scripts impose the crystal's symmetry and the acoustic sum rule, and find the modes."}, "structure": {"origin_choice": 2, "cell": {"a": 2.973, "b": 4.091, "c": 2.851}, "sites": [["Cr", "2a", 0.25, 0.25, 0.2117], ["N", "2b", 0.25, 0.75, 0.2819]], "relaxed_in": "OFR2", "starting_structure": "a measured one from the Crystallography Open Database"}, "values": {"lowest_optical_vibration_at_Γ_in_cm⁻¹": 219, "highest_vibration_at_Γ_without_the_longitudinal_shift_in_cm⁻¹": 551}, "notes_on_the_results": {"notes": ["VASP calculated the vibrations at Γ from displacements in OFR2, for the relaxed crystal, in its magnetic order.", "Optical vibrations at Γ in cm⁻¹, each with the element that has the largest share of its kinetic energy: 219 (92% Cr), 229 (96% Cr), 273 (79% N), 291 (97% Cr), 381 (79% N), 410 (96% N), 441 (79% N), 484 (92% N), 551 (97% N).", "Each element's frequency in cm⁻¹, if one of its atoms moved in every primitive cell, all in step, with the other atoms held, as a root mean square over sites and directions: Cr 223 and N 410. That leaves out the forces between an atom and its own copies, the nearest 2.9 Å away, so an atom that moved alone could be far faster. The root mean square of all the frequencies at Γ, with the three acoustic ones as zero, is 330 cm⁻¹."]}, "run_times": {"this_calculation": ["VASP, OFR2 forces in one displaced cell for Γ phonons, 6 runs (8 atoms, 1,260 k-points, spin-polarised): 5.6 to 25 min each on 16 vCPUs, summing to 70 min."]}}